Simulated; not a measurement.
{"material": "amorphous Ba₀.₆Al₀.₄O₁.₂ on Si", "family": "amorphous insulators on silicon, germanium and other cubic channels", "design": {"channel": "Si", "host": "Ba", "guest": "Al", "share": 0.4, "nitrogen": 0}, "what": "one periodic stack of amorphous Ba₀.₆Al₀.₄O₁.₂ and Si(001), with two interfaces", "formula": "Al20Ba30O76Si88", "method": "A stack is periodic, with two abrupt interfaces on Si(001), and has no native oxide, interlayer, hydrogen or fixed charge. The insulator has just enough extra anions to take the electrons of the faces' cut bonds. The insulator was melted and quenched between the faces by the learned potential PET-MAD, with every mass set to 25 u, under restraints that keep the channel whole, its back bonds free of anions, the anions apart and the film unpolarised. Then r²SCAN relaxed it for up to about eight steps at one k-point, with the channel's inner planes held, and lined up the two sides by the potentials at their atoms. The insulator's edges are medians over 6 cells of the glass alone, which PET-MAD quenched and r²SCAN relaxed. They are from PBE0 with 1/ε∞ of exact exchange, in one snapshot of PET-MAD's zero-point and 300 K vibrations. The channel's edges are HSE06's at r²SCAN's lattice, with the valence edge raised as spin–orbit coupling raises r²SCAN's. The code is our DFT code, but for the channel's lattice and spin–orbit shift and the glass's ε∞, which are VASP's.", "check_against_measurements": {"summary": "This method failed its check, against internal photoemission from one group on 12 channels and photoemission from seven groups on silicon. Between channels, a change in the insulator's conduction edge over the channel's valence edge was 0.68 eV off (root mean square), where 0.5 was allowed and predicting no change gives 0.70. A change of insulator was 0.69 eV off for electrons, against 0.64, and 0.87 for holes, against 0.92. Without silica, both were about twice as far off as predicting no change. Against internal photoemission, the conduction edges of insulators other than silica lay 0.5 eV too low on silicon, on average, and 0.5 eV too high on germanium. Barriers for holes were 0.7 eV too high on average, and Al₂O₃'s and HfO₂'s on silicon 0.9 to 2.3 eV too high. Nine of the alloy channels weren't compared, SiGe among them. The channel's gap, which the barrier for electrons subtracts, is unchecked, as are the density, the permittivity and the bonds.", "properties": {}}, "caveats": ["The potential feels no long-range field, and it sets where the ions near the interface end up, and so the interface's dipole. Melting eight pairs again in r²SCAN moved their mean barriers by up to 0.7 eV, and the standard errors leave that out.", "A stack has a gap if r²SCAN gives it over 0.3 eV at its one k-point. The others are averaged in, and the mean is unsound if they are the majority.", "By our own rule, a cell is partly crystallised if its cations' strongest Bragg peak is over half a perfect crystal's. Glassy ones have 0.15 to 0.4 of it, and some lie between.", "The hybrid's gaps of these glasses can miss those of real films by about 2 eV either way. Silica's is 9.9 eV against a measured 8.9 (Afanas'ev and Stesmans, 2000)."], "this_stack": {"electron_barrier_ev": 1.314, "hole_barrier_ev": 2.926, "r2scan_gap_at_one_k_point_ev": 0.974}, "mean_of_all_stacks": {"electron_barrier_ev": 1.427, "hole_barrier_ev": 2.814, "percent_with_a_gap": 90.0}, "partly_crystallised": false, "strongest_bragg_peak_of_the_cations": 0.232, "mean_atom_of_the_channel_faces": {"bonds_to_insulator_anions": 2.0, "bonds_to_insulator_cations": 0.0, "bonds_along_the_face": 0.0, "share_with_under_four_bonds": 0.0}, "largest_force_left_ev_angstrom": 0.118, "quench_ps": 13.8, "structure_from_learned_potential": {"lattice_angstrom": [[10.88, 0.0, 0.0], [0.0, 10.88, 0.0], [0.0, 0.0, 34.177]], "sites_fractional": [["Si", 0.0116, 0.0166, 0.4092], ["Si", 0.2178, 0.2346, 0.4017], ["Si", 0.9747, 0.4823, 0.3997], ["Si", 0.2621, 0.7702, 0.3988], ["Si", 0.4616, 0.9901, 0.3978], ["Si", 0.7553, 0.2774, 0.3987], ["Si", 0.5113, 0.5242, 0.3959], ["Si", 0.7239, 0.7331, 0.3965], ["Si", 0.1169, 0.3748, 0.3596], ["Si", 0.3603, 0.132, 0.3589], ["Si", 0.1141, 0.8785, 0.3628], ["Si", 0.3675, 0.6292, 0.3576], ["Si", 0.6187, 0.3795, 0.3569], ["Si", 0.8688, 0.1224, 0.3637], ["Si", 0.616, 0.8816, 0.3595], ["Si", 0.8705, 0.6256, 0.3587], ["Si", 0.9951, 0.2452, 0.32], ["Si", 0.2423, 0.9981, 0.3195], ["Si", 0.9985, 0.7508, 0.3201], ["Si", 0.2462, 0.4974, 0.3192], ["Si", 0.4958, 0.2485, 0.319], ["Si", 0.7489, 0.0006, 0.3202], ["Si", 0.4978, 0.7514, 0.3183], ["Si", 0.7496, 0.5, 0.3176], ["Si", 0.125, 0.125, 0.2785], ["Si", 0.375, 0.375, 0.2785], ["Si", 0.125, 0.625, 0.2785], ["Si", 0.375, 0.875, 0.2785], ["Si", 0.625, 0.125, 0.2785], ["Si", 0.875, 0.375, 0.2785], ["Si", 0.625, 0.625, 0.2785], ["Si", 0.875, 0.875, 0.2785], ["Si", 0.0, 0.0, 0.2387], ["Si", 0.25, 0.25, 0.2387], ["Si", 0.0, 0.5, 0.2387], ["Si", 0.25, 0.75, 0.2387], ["Si", 0.5, 0.0, 0.2387], ["Si", 0.75, 0.25, 0.2387], ["Si", 0.5, 0.5, 0.2387], ["Si", 0.75, 0.75, 0.2387], ["Si", 0.125, 0.375, 0.199], ["Si", 0.375, 0.125, 0.199], ["Si", 0.125, 0.875, 0.199], ["Si", 0.375, 0.625, 0.199], ["Si", 0.625, 0.375, 0.199], ["Si", 0.875, 0.125, 0.199], ["Si", 0.625, 0.875, 0.199], ["Si", 0.875, 0.625, 0.199], ["Si", 0.0, 0.25, 0.1592], ["Si", 0.25, 0.0, 0.1592], ["Si", 0.0, 0.75, 0.1592], ["Si", 0.25, 0.5, 0.1592], ["Si", 0.5, 0.25, 0.1592], ["Si", 0.75, 0.0, 0.1592], ["Si", 0.5, 0.75, 0.1592], ["Si", 0.75, 0.5, 0.1592], ["Si", 0.125, 0.125, 0.1194], ["Si", 0.375, 0.375, 0.1194], ["Si", 0.125, 0.625, 0.1194], ["Si", 0.375, 0.875, 0.1194], ["Si", 0.625, 0.125, 0.1194], ["Si", 0.875, 0.375, 0.1194], ["Si", 0.625, 0.625, 0.1194], ["Si", 0.875, 0.875, 0.1194], ["Si", 0.9994, 0.0001, 0.0769], ["Si", 0.2446, 0.2574, 0.0827], ["Si", 0.0002, 0.5014, 0.0785], ["Si", 0.2467, 0.7513, 0.0774], ["Si", 0.5004, 0.9999, 0.081], ["Si", 0.7547, 0.2458, 0.0774], ["Si", 0.5015, 0.4991, 0.0793], ["Si", 0.7526, 0.7478, 0.0804], ["Si", 0.1283, 0.3763, 0.0394], ["Si", 0.3767, 0.1382, 0.0471], ["Si", 0.124, 0.8765, 0.0345], ["Si", 0.3735, 0.6224, 0.0389], ["Si", 0.6322, 0.3766, 0.0393], ["Si", 0.8748, 0.1213, 0.0331], ["Si", 0.6209, 0.8691, 0.0425], ["Si", 0.8792, 0.629, 0.0386], ["Si", 0.0371, 0.2298, 0.9986], ["Si", 0.2579, 0.0259, 0.0054], ["Si", 0.9672, 0.7745, 0.9939], ["Si", 0.2715, 0.479, 0.9985], ["Si", 0.4809, 0.2714, 0.0044], ["Si", 0.7461, 0.971, 0.9982], ["Si", 0.5229, 0.7234, 0.0012], ["Si", 0.7418, 0.5157, 0.9992], ["O", 0.2264, 0.7299, 0.4424], ["O", 0.0712, 0.9937, 0.536], ["O", 0.9916, 0.5632, 0.8354], ["O", 0.1705, 0.7312, 0.8653], ["O", 0.8356, 0.1443, 0.661], ["Ba", 0.0867, 0.8882, 0.6834], ["Ba", 0.8862, 0.2944, 0.7306], ["Al", 0.0014, 0.397, 0.567], ["O", 0.3392, 0.3859, 0.6823], ["O", 0.6974, 0.2416, 0.4405], ["O", 0.946, 0.5528, 0.748], ["O", 0.9104, 0.3546, 0.8032], ["Al", 0.7996, 0.2555, 0.8246], ["Ba", 0.7896, 0.2026, 0.9208], ["O", 0.6697, 0.6157, 0.8588], ["O", 0.2829, 0.1119, 0.574], ["O", 0.4768, 0.4449, 0.8295], ["Al", 0.5836, 0.7114, 0.6158], ["O", 0.9567, 0.057, 0.9281], ["O", 0.8566, 0.7887, 0.7154], ["O", 0.3387, 0.9838, 0.6805], ["O", 0.2267, 0.5212, 0.9557], ["Ba", 0.2823, 0.8444, 0.7914], ["O", 0.5201, 0.2044, 0.9636], ["Ba", 0.6971, 0.7366, 0.9225], ["O", 0.0589, 0.1234, 0.6155], ["O", 0.9015, 0.4563, 0.5313], ["O", 0.8339, 0.715, 0.7945], ["Ba", 0.5364, 0.4325, 0.647], ["O", 0.4892, 0.7701, 0.9581], ["Ba", 0.0026, 0.2732, 0.4762], ["Ba", 0.2664, 0.6737, 0.5956], ["Al", 0.884, 0.5178, 0.7977], ["O", 0.1865, 0.9779, 0.916], ["Al", 0.957, 0.2267, 0.6384], ["O", 0.6809, 0.8155, 0.5902], ["O", 0.8278, 0.8766, 0.5223], ["Al", 0.6369, 0.4742, 0.8358], ["Ba", 0.8708, 0.9934, 0.7808], ["O", 0.5634, 0.441, 0.5216], ["Ba", 0.4804, 0.2724, 0.471], ["O", 0.2875, 0.3527, 0.7775], ["Al", 0.1232, 0.1146, 0.5669], ["O", 0.0193, 0.2774, 0.9539], ["Ba", 0.1114, 0.2318, 0.8242], ["O", 0.4565, 0.8032, 0.6307], ["Al", 0.935, 0.9946, 0.5093], ["O", 0.9018, 0.3417, 0.6053], ["O", 0.0393, 0.1229, 0.7562], ["Ba", 0.9832, 0.8931, 0.8783], ["Al", 0.6772, 0.1851, 0.6645], ["O", 0.4804, 0.8329, 0.7155], ["Ba", 0.2345, 0.1888, 0.7218], ["O", 0.3708, 0.6571, 0.5251], ["Ba", 0.5357, 0.2971, 0.7577], ["Ba", 0.248, 0.5266, 0.4718], ["O", 0.7746, 0.7753, 0.438], ["Ba", 0.0093, 0.5, 0.9196], ["O", 0.3672, 0.9868, 0.9755], ["O", 0.1133, 0.1292, 0.4141], ["O", 0.2131, 0.1997, 0.9008], ["O", 0.2894, 0.0311, 0.8371], ["Al", 0.9389, 0.7174, 0.7538], ["Ba", 0.7277, 0.2818, 0.5543], ["O", 0.9731, 0.7549, 0.6297], ["O", 0.6223, 0.6227, 0.4071], ["Ba", 0.3774, 0.365, 0.9065], ["Al", 0.1479, 0.5998, 0.8377], ["O", 0.6027, 0.0524, 0.6836], ["Al", 0.3796, 0.8225, 0.6753], ["O", 0.8653, 0.3777, 0.4106], ["O", 0.0872, 0.2694, 0.5492], ["O", 0.5644, 0.9513, 0.5263], ["O", 0.8458, 0.8639, 0.9841], ["Ba", 0.7844, 0.8981, 0.653], ["Al", 0.7082, 0.7452, 0.8282], ["O", 0.1014, 0.509, 0.5871], ["O", 0.0442, 0.3158, 0.6727], ["Ba", 0.231, 0.3137, 0.6206], ["O", 0.8873, 0.1412, 0.8483], ["Al", 0.3244, 0.4614, 0.8132], ["O", 0.7974, 0.4757, 0.9577], ["O", 0.7148, 0.1758, 0.7882], ["O", 0.0093, 0.7224, 0.9519], ["O", 0.4588, 0.475, 0.4366], ["O", 0.3692, 0.8747, 0.4081], ["Ba", 0.932, 0.7006, 0.5607], ["Al", 0.6732, 0.8404, 0.5387], ["Ba", 0.4759, 0.0292, 0.5983], ["O", 0.8508, 0.1307, 0.5111], ["O", 0.4414, 0.0775, 0.7536], ["O", 0.0762, 0.7981, 0.7573], ["O", 0.3809, 0.3759, 0.9886], ["Al", 0.2935, 0.0579, 0.8866], ["O", 0.6693, 0.6462, 0.6542], ["Al", 0.5167, 0.5893, 0.5369], ["O", 0.5073, 0.5938, 0.5897], ["Ba", 0.7555, 0.5514, 0.4741], ["Ba", 0.6438, 0.6804, 0.738], ["O", 0.2249, 0.4595, 0.8559], ["Ba", 0.5512, 0.0169, 0.826], ["Ba", 0.7113, 0.9985, 0.458], ["O", 0.6388, 0.6904, 0.5223], ["O", 0.609, 0.2195, 0.6189], ["O", 0.2544, 0.7241, 0.6763], ["Ba", 0.9, 0.5589, 0.6589], ["O", 0.586, 0.8022, 0.7999], ["O", 0.0216, 0.5138, 0.4431], ["Ba", 0.2059, 0.534, 0.7237], ["O", 0.7513, 0.8613, 0.8611], ["O", 0.6324, 0.6204, 0.9923], ["Al", 0.1033, 0.1167, 0.9315], ["O", 0.1511, 0.1234, 0.9852], ["Ba", 0.3575, 0.8817, 0.4907], ["Al", 0.4981, 0.0463, 0.9505], ["O", 0.97, 0.9904, 0.4546], ["O", 0.6695, 0.3153, 0.6952], ["O", 0.657, 0.0008, 0.9598], ["O", 0.7146, 0.4927, 0.7905], ["O", 0.7016, 0.3387, 0.8577], ["O", 0.256, 0.6018, 0.7968], ["O", 0.4867, 0.043, 0.4413], ["Al", 0.478, 0.998, 0.7115], ["O", 0.4512, 0.0529, 0.9016], ["Ba", 0.2617, 0.7646, 0.9337], ["O", 0.2551, 0.2901, 0.4438]]}, "structure_after_r2scan": {"lattice_angstrom": [[10.88, 0.0, 0.0], [0.0, 10.88, 0.0], [0.0, 0.0, 34.177]], "sites_fractional": [["Si", 0.0157, 0.0175, 0.4044], ["Si", 0.222, 0.2354, 0.3989], ["Si", 0.9783, 0.4834, 0.3972], ["Si", 0.2636, 0.7708, 0.3999], ["Si", 0.464, 0.9888, 0.3972], ["Si", 0.7595, 0.2771, 0.3972], ["Si", 0.5133, 0.5241, 0.3947], ["Si", 0.725, 0.7318, 0.3949], ["Si", 0.1194, 0.3756, 0.3579], ["Si", 0.3649, 0.1312, 0.3581], ["Si", 0.1174, 0.8757, 0.3619], ["Si", 0.3676, 0.63, 0.358], ["Si", 0.62, 0.3787, 0.3565], ["Si", 0.8706, 0.1233, 0.362], ["Si", 0.6166, 0.8815, 0.359], ["Si", 0.8716, 0.6265, 0.3575], ["Si", 0.9962, 0.2461, 0.319], ["Si", 0.2442, 0.998, 0.3192], ["Si", 0.9997, 0.7507, 0.3192], ["Si", 0.2483, 0.4991, 0.3186], ["Si", 0.4976, 0.2488, 0.3183], ["Si", 0.749, 0.0002, 0.3196], ["Si", 0.4974, 0.7514, 0.3182], ["Si", 0.7501, 0.4998, 0.3173], ["Si", 0.125, 0.125, 0.2785], ["Si", 0.375, 0.375, 0.2785], ["Si", 0.125, 0.625, 0.2785], ["Si", 0.375, 0.875, 0.2785], ["Si", 0.625, 0.125, 0.2785], ["Si", 0.875, 0.375, 0.2785], ["Si", 0.625, 0.625, 0.2785], ["Si", 0.875, 0.875, 0.2785], ["Si", 0.0, 0.0, 0.2387], ["Si", 0.25, 0.25, 0.2387], ["Si", 0.0, 0.5, 0.2387], ["Si", 0.25, 0.75, 0.2387], ["Si", 0.5, 0.0, 0.2387], ["Si", 0.75, 0.25, 0.2387], ["Si", 0.5, 0.5, 0.2387], ["Si", 0.75, 0.75, 0.2387], ["Si", 0.125, 0.375, 0.199], ["Si", 0.375, 0.125, 0.199], ["Si", 0.125, 0.875, 0.199], ["Si", 0.375, 0.625, 0.199], ["Si", 0.625, 0.375, 0.199], ["Si", 0.875, 0.125, 0.199], ["Si", 0.625, 0.875, 0.199], ["Si", 0.875, 0.625, 0.199], ["Si", 0.0, 0.25, 0.1592], ["Si", 0.25, 0.0, 0.1592], ["Si", 0.0, 0.75, 0.1592], ["Si", 0.25, 0.5, 0.1592], ["Si", 0.5, 0.25, 0.1592], ["Si", 0.75, 0.0, 0.1592], ["Si", 0.5, 0.75, 0.1592], ["Si", 0.75, 0.5, 0.1592], ["Si", 0.125, 0.125, 0.1194], ["Si", 0.375, 0.375, 0.1194], ["Si", 0.125, 0.625, 0.1194], ["Si", 0.375, 0.875, 0.1194], ["Si", 0.625, 0.125, 0.1194], ["Si", 0.875, 0.375, 0.1194], ["Si", 0.625, 0.625, 0.1194], ["Si", 0.875, 0.875, 0.1194], ["Si", 0.0017, 0.9988, 0.0767], ["Si", 0.2467, 0.2552, 0.0827], ["Si", 0.0016, 0.4993, 0.0785], ["Si", 0.2494, 0.7492, 0.0773], ["Si", 0.503, 0.9965, 0.0812], ["Si", 0.7572, 0.2443, 0.0777], ["Si", 0.5029, 0.4979, 0.0791], ["Si", 0.7541, 0.7457, 0.0804], ["Si", 0.1301, 0.3736, 0.0393], ["Si", 0.3795, 0.1345, 0.0479], ["Si", 0.1275, 0.8744, 0.0347], ["Si", 0.3772, 0.6223, 0.038], ["Si", 0.6345, 0.3738, 0.0397], ["Si", 0.8794, 0.122, 0.0328], ["Si", 0.6228, 0.8661, 0.0421], ["Si", 0.8797, 0.6255, 0.0386], ["Si", 0.0449, 0.227, 0.9968], ["Si", 0.263, 0.0231, 0.0057], ["Si", 0.9704, 0.771, 0.995], ["Si", 0.2749, 0.4738, 0.9993], ["Si", 0.4842, 0.2659, 0.0055], ["Si", 0.7526, 0.9697, 0.9997], ["Si", 0.5296, 0.721, 0.9995], ["Si", 0.7446, 0.5104, 0.9988], ["O", 0.2306, 0.7323, 0.444], ["O", 0.0845, 0.9692, 0.5293], ["O", 0.0391, 0.5296, 0.827], ["O", 0.1762, 0.6836, 0.8754], ["O", 0.8635, 0.1229, 0.6553], ["Ba", 0.1193, 0.8887, 0.6835], ["Ba", 0.9291, 0.2661, 0.7217], ["Al", 0.0201, 0.3772, 0.5616], ["O", 0.3521, 0.4158, 0.6664], ["O", 0.7057, 0.2386, 0.4395], ["O", 0.9796, 0.5445, 0.7443], ["O", 0.9516, 0.3222, 0.7933], ["Al", 0.851, 0.231, 0.8226], ["Ba", 0.8048, 0.2053, 0.9249], ["O", 0.7267, 0.6075, 0.8585], ["O", 0.3056, 0.0738, 0.5621], ["O", 0.5317, 0.4362, 0.8282], ["Al", 0.6184, 0.6947, 0.614], ["O", 0.9686, 0.0537, 0.9253], ["O", 0.8983, 0.7892, 0.7157], ["O", 0.3793, 0.9774, 0.6772], ["O", 0.2317, 0.5116, 0.9557], ["Ba", 0.331, 0.8425, 0.7847], ["O", 0.5228, 0.1989, 0.9644], ["Ba", 0.7169, 0.7376, 0.9231], ["O", 0.0844, 0.097, 0.6077], ["O", 0.9217, 0.4355, 0.5256], ["O", 0.882, 0.735, 0.7947], ["Ba", 0.5732, 0.4197, 0.6469], ["O", 0.5, 0.7697, 0.9559], ["Ba", 0.0076, 0.2666, 0.472], ["Ba", 0.3031, 0.6241, 0.6054], ["Al", 0.9312, 0.4841, 0.7918], ["O", 0.1999, 0.9682, 0.9143], ["Al", 0.9836, 0.2004, 0.6306], ["O", 0.7067, 0.8028, 0.5873], ["O", 0.8457, 0.859, 0.5176], ["Al", 0.6923, 0.4657, 0.8355], ["Ba", 0.9101, 0.9802, 0.7751], ["O", 0.5723, 0.4285, 0.5195], ["Ba", 0.4841, 0.2704, 0.4682], ["O", 0.346, 0.3603, 0.7714], ["Al", 0.1446, 0.0901, 0.5589], ["O", 0.0281, 0.2756, 0.9522], ["Ba", 0.1612, 0.2214, 0.8203], ["O", 0.4916, 0.7824, 0.6312], ["Al", 0.9463, 0.9813, 0.5036], ["O", 0.9226, 0.3168, 0.5994], ["O", 0.0894, 0.0959, 0.7424], ["Ba", 0.0066, 0.8893, 0.8747], ["Al", 0.7056, 0.1627, 0.662], ["O", 0.507, 0.8213, 0.7167], ["Ba", 0.2801, 0.1912, 0.7165], ["O", 0.3775, 0.639, 0.5293], ["Ba", 0.5866, 0.2814, 0.7608], ["Ba", 0.2535, 0.5246, 0.471], ["O", 0.7788, 0.7739, 0.4361], ["Ba", 0.0167, 0.5048, 0.9168], ["O", 0.3716, 0.9825, 0.9756], ["O", 0.119, 0.1277, 0.4104], ["O", 0.2305, 0.1889, 0.8988], ["O", 0.3115, 0.016, 0.8361], ["Al", 0.9796, 0.7086, 0.7531], ["Ba", 0.7393, 0.2696, 0.5506], ["O", 0.0135, 0.7424, 0.6256], ["O", 0.6248, 0.6213, 0.4062], ["Ba", 0.3881, 0.359, 0.9103], ["Al", 0.1888, 0.5768, 0.8382], ["O", 0.6422, 0.0279, 0.6828], ["Al", 0.413, 0.8137, 0.6745], ["O", 0.8684, 0.3794, 0.4083], ["O", 0.1114, 0.2504, 0.544], ["O", 0.5864, 0.9397, 0.5248], ["O", 0.8518, 0.8638, 0.985], ["Ba", 0.8215, 0.876, 0.6497], ["Al", 0.7511, 0.7398, 0.8276], ["O", 0.1137, 0.4897, 0.5842], ["O", 0.0757, 0.2874, 0.664], ["Ba", 0.2562, 0.2899, 0.6124], ["O", 0.9517, 0.1178, 0.8404], ["Al", 0.3793, 0.4574, 0.8116], ["O", 0.8004, 0.4657, 0.9576], ["O", 0.748, 0.1492, 0.7919], ["O", 0.0084, 0.7182, 0.9526], ["O", 0.4589, 0.4745, 0.4352], ["O", 0.3712, 0.875, 0.4078], ["Ba", 0.9997, 0.7167, 0.555], ["Al", 0.6938, 0.8247, 0.5358], ["Ba", 0.5016, 0.0059, 0.5957], ["O", 0.8643, 0.1176, 0.5088], ["O", 0.473, 0.0701, 0.7514], ["O", 0.1264, 0.772, 0.7531], ["O", 0.3842, 0.3701, 0.9899], ["Al", 0.3116, 0.0453, 0.8859], ["O", 0.7112, 0.6329, 0.6515], ["Al", 0.5291, 0.5764, 0.5361], ["O", 0.5436, 0.5749, 0.5887], ["Ba", 0.7716, 0.5509, 0.4726], ["Ba", 0.6884, 0.6754, 0.7368], ["O", 0.2722, 0.4351, 0.8511], ["Ba", 0.5903, 0.9999, 0.8299], ["Ba", 0.7159, 0.9943, 0.4563], ["O", 0.6433, 0.6806, 0.5188], ["O", 0.6278, 0.2002, 0.6181], ["O", 0.2834, 0.7233, 0.6765], ["Ba", 0.9456, 0.5363, 0.649], ["O", 0.6254, 0.7884, 0.7988], ["O", 0.0273, 0.5155, 0.4404], ["Ba", 0.2397, 0.5445, 0.7256], ["O", 0.7714, 0.8601, 0.8617], ["O", 0.635, 0.614, 0.9897], ["Al", 0.1171, 0.1088, 0.929], ["O", 0.1583, 0.1195, 0.9835], ["Ba", 0.3689, 0.88, 0.4951], ["Al", 0.5062, 0.039, 0.9516], ["O", 0.9741, 0.9868, 0.4494], ["O", 0.7015, 0.2891, 0.6943], ["O", 0.6664, 0.0005, 0.9608], ["O", 0.7645, 0.4866, 0.7891], ["O", 0.7666, 0.3298, 0.8554], ["O", 0.3065, 0.6025, 0.8004], ["O", 0.4925, 0.0414, 0.4406], ["Al", 0.5137, 0.9863, 0.7105], ["O", 0.4676, 0.0431, 0.902], ["Ba", 0.2641, 0.7557, 0.9397], ["O", 0.2576, 0.2903, 0.4413]]}, "definitions": "The barrier for holes is the channel's valence edge less the insulator's, and that for electrons is the insulator's conduction edge less the channel's. By our own rule, the glass's valence edge passes over one filled level for every 20 anions, which in oxides usually puts it 0.2 to 0.7 eV under the highest, and with nitrogen can put it further. Its conduction edge passes over up to as many empty levels that are spread over fewer than ten atoms.", "run_times": ["r²SCAN and HSE06 on the channel's crystal in our DFT code (8 atoms): 26 s on 16 vCPUs (Intel Xeon).", "melt, quench and vibrations of the glass with PET-MAD, 6 runs (99 atoms): 1,309 to 2,111 s each on 4 vCPUs (AMD EPYC).", "r²SCAN relaxation of the glass in our DFT code, 6 runs (99 atoms): 98 to 584 s each on 16 vCPUs (AMD EPYC).", "levels of the glass in our DFT code, once with HSE06 and twice with dielectric-dependent PBE0, 6 runs (99 atoms): 202 to 371 s each on 16 vCPUs (AMD EPYC).", "melt and quench of the insulator on the channel with PET-MAD, 10 runs (214 atoms): 569 to 1,355 s each on 16 vCPUs (AMD EPYC, Intel Xeon).", "r²SCAN relaxation of the stack in our DFT code, 10 runs (214 atoms): 150 to 335 s each on 16 vCPUs (AMD EPYC, Intel Xeon)."]}